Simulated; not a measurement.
{"formula": "Sc4GeAs2P", "space_group": "P2/m", "property": "optical response and colour of a metal", "method": {"name": "r²SCAN", "program": "dft", "known_error": "In our tests on 21 metals, its reflectance near 633 nm missed the measured one by 4 percentage points in the median, but by 19 to 28 in copper, TiN and AuAl₂, and in an earlier test by 38 in VN."}, "notes": ["The spectrum is that of independent particles, without local fields or spin–orbit coupling. The free electrons' damping isn't calculated, but taken as 0.1 eV. The transitions between bands are smeared by 0.1 eV, and their lifetimes, which would smooth peaks and dips, are left out.", "A reflectance is a flat surface's at normal incidence, and the colour is that of its mirror reflection in daylight. They and ε are means over polarisations. The film is free-standing and has that mean ε, and the sunlight is AM1.5G. The sphere is far smaller than the wavelength, and a value for a range is a mean over photon energy. The dip is the lowest clear local minimum from 390 to 750 nm, and its place is only rough.", "The lowest plasmon is taken as the first energy at which ε₁ rises through zero with an ε₂ under 2, or under 5 if that zero is sharp. The strongest peak of energy loss can lie far higher. Over 8 eV ε₁ often grazes zero, so the plasmon can be many eV wide, and another zero could have counted. Its energy hasn't been tested against measurement."], "values": {"unscreened_plasma_energy_of_free_electrons_eV": 3.25, "least_unscreened_plasma_energy_over_polarisations_eV": 2.93, "polarisation_of_plasmon_and_onset": "in the direction in which the crystal conducts best", "lowest_plasmon_eV": 17.16, "interband_onset_eV": null, "reflectance_percent": {"450 nm": 39, "550 nm": 37, "633 nm": 36, "650 nm": 36}, "permittivity_at_633_nm": {"ε1": 5.1, "ε2": 9.8}, "dip_in_reflectance": {"wavelength_nm": 620, "reflectance_percent": 36}, "interband_ε2": {"0.5 eV": 29, "0.75 eV": 28, "1 eV": 21, "1.25 eV": 15, "1.5 eV": 12, "2 eV": 9.7, "3 eV": 13, "5 eV": 8.1}, "colour_CIELAB": {"L*": 67, "a*": 0, "b*": -3, "C*": 3}, "sunlight_absorbed_by_an_opaque_piece_percent": 55, "daylight_through_a_10_nm_film_percent": 39, "width_of_hyperbolic_range_eV": 0.0, "absorption_of_a_small_sphere_in_water_um2_per_um3": {"400 to 700 nm": 14, "700 to 1350 nm": 9.1}, "mean_interband_ε2_from_800_to_2500_nm": 21}, "structure": {"cell": {"a": 6.675, "b": 3.8, "c": 6.734, "beta": 108.97}, "sites": [["Sc", "2m", 0.2447, 0, 0.7436], ["Sc", "2n", 0.2512, 0.5, 0.2574], ["Ge", "1a", 0, 0, 0], ["As", "1e", 0.5, 0.5, 0], ["As", "1g", 0.5, 0, 0.5], ["P", "1f", 0, 0.5, 0.5]], "relaxed_in": "r²SCAN", "starting_structure": "a calculated one from the Alexandria database"}, "ground_state": {"method": "r²SCAN", "program": "dft", "energy_above_hull_meV_per_atom": 79, "magnetic_order": "none"}, "notes_on_the_results": {"notes": ["The free electrons' plasma energy is 3.25 eV (3.7 along b, 3.1 along a and 2.9 perpendicular to the ab plane). The plasmon is given for light polarised in the direction in which the crystal conducts best. That polarisation's ε₁ first rises through zero at 1.50 eV, but with an ε₂ of 11 that is too damped to count as a plasmon. The lowest zero that is sharp, or has little loss, is the plasmon at 17.16 eV.", "Up to 8 eV, the mean ε₂ of the transitions between bands has local peaks of 30 at 0.6 eV, 13 at 3.0 eV and 7.1 at 7.0 eV. For light polarised in the direction in which the crystal conducts best, the ε₂ of the transitions between bands is already over 1 at 0.3 eV, the lowest energy that is looked at, so no onset is given. A clear window, in which it stays under 1 just above the plasmon, is looked for only where the plasmon lies under 5 eV.", "At 633 nm, depending on the polarisation, the reflectance runs from 34 to 38%, a contrast of 4 points.", "The absorption of a small sphere of it in water has no strong, clear peak between 0.5 and 5 eV, but rises to 62 μm² per μm³ by 5 eV. The sphere's plasmon needs ε₁ near −3.5 and a small ε₂.", "From 0.60 eV to 1.49 eV, ε₁ is negative for one polarisation and positive for another, and that is the widest of several such stretches. But to count as hyperbolic it has to be larger in size than ε₂ in both, and no such range is 0.05 eV wide. Within that stretch it comes nearest at 0.84 eV, where ε is −11 + 30i along b and 7.9 + 23i at 39° from c."]}, "run_times": {"this_property": ["r²SCAN single point with independent-particle optics (8 atoms, 384 k-points, 192-point k-mesh for the optics, 115 bands, k·p interpolation between the k-points): 95 s on 4 vCPUs (Intel Xeon)."]}}